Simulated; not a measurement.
{"formula": "GeSi7", "space_group": "P-43m", "property": "effective masses", "method": {"name": "r²SCAN without spin–orbit coupling or phonons, as the bare bands' conductivity masses, averaged over each edge's carriers at 300 K", "program": "The DFT code and BoltzTraP2 26.3.1", "known_error": "In our tests against HSE06 with spin–orbit coupling, r²SCAN's mean masses were 8% off for the electrons of 12 semiconductors and 13% off for the holes of nine, which were mostly too light."}, "notes": ["The distance to the next band is the least at one k-point, among the states within 0.1 eV of the edge.", "A density-of-states mass gives the effective density of states at 300 K, and can lie under the conductivity mass where a band isn't parabolic.", "Spin–orbit coupling splits a degenerate valence top, and in our tests on nine cubic crystals made the holes' density-of-states mass 1.8 times lighter."], "structure": {"cell": {"a": 5.469}, "sites": [["Ge", "1a", 0, 0, 0], ["Si", "3c", 0, 0.5, 0.5], ["Si", "4e", 0.2524, 0.2524, 0.2524]], "relaxed_in": "r²SCAN", "starting_structure": "a calculated one from the Materials Project"}, "values": {"electron_mass_mₑ": 0.4, "electron_density_of_states_mass_mₑ": 0.35, "effective_density_of_conduction_states_at_300_K_per_cm3": 5.2e+18, "conduction_bottom_at": "Γ", "distance_to_the_next_conduction_band_eV": 0.29, "hole_mass_mₑ": 0.31, "hole_density_of_states_mass_mₑ": 1.1, "effective_density_of_valence_states_at_300_K_per_cm3": 3.1e+19, "valence_top_at": "Γ", "distance_to_the_next_valence_band_eV": 0.0}, "ground_state": {"method": "r²SCAN", "program": "dft", "energy_above_hull_meV_per_atom": 4, "magnetic_order": "none"}, "notes_on_the_results": {"notes": ["Three bands meet at the valence top.", "The remaining notes are on the crystal's structure and ground state.", "At its size, the gap in r²SCAN is typically 20 to 40% too narrow, by our tests, and can be under half the real one."]}, "run_times": {"this_property": ["r²SCAN single point with band energies, 4 runs (8 atoms, 128 k-points): from 2 s (bands at 1 k-point) to 11 s (bands at 174 k-points) on 4 vCPUs (AMD EPYC), summing to 28 s.", "r²SCAN single point with band energies, 3 runs (8 atoms, 128 k-points): from 5 s (bands at 250 k-points) to 18 s (bands at 320 k-points) on 16 vCPUs (AMD EPYC), summing to 30 s.", "BoltzTraP2, band interpolation and Boltzmann transport (8 atoms, 9 bands, 512 irreducible k-points): 24 s on 4 vCPUs (AMD EPYC).", "Together these used 11 vCPU-minutes."]}}